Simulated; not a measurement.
{"formula": "V2RuIr", "space_group": "Cmcm", "property": "relaxed structure and formation energy", "method": {"name": "r²SCAN", "program": "dft", "known_error": "On magnetic metals in our tests, it missed measured formation enthalpies by 0.08 eV per atom and volumes by 2% on average. Its competing phases and elements may have used any of our builds. Put on one zero, their energies agreed within 0.13 meV per atom in nine of ten, but about one magnetic run in fifty ended in another state."}, "notes": ["A learned potential took the relaxation's first steps, and DFT finished it. No distortion of lower symmetry was looked for, except any that an order of spins or orbitals brings, so the crystal may be unstable against one.", "The values with spin–orbit coupling rest on a further run, with no atom moved and the spins started along c. All the others leave it out.", "The hull is built from a list of measured and predicted phases of these elements, in the same method. Most of those were relaxed by a learned potential and then loosely by DFT, which in a few left the potential's cell as it was.", "In our tests the cohesive energies of 22 transition metals missed by 0.4 eV per atom on average, and a compound carries its elements' errors in proportion.", "The states at the Fermi level are averaged over about 0.1 eV.", "The formation energy is relative to bcc V, hcp Ru and fcc Ir.", "r²SCAN can give a metal moments that are too large, or that the real one lacks, and can choose the wrong order."], "structure": {"cell": {"a": 5.788, "b": 6.605, "c": 5.676}, "sites": [["V", "8e", 0.2144, 0, 0], ["Ru", "4c", 0, 0.2808, 0.25], ["Ir", "4c", 0, 0.7187, 0.25]], "relaxed_in": "r²SCAN", "before_relaxation": {"source": "a calculated one from the Alexandria database", "space_group": "Cmcm", "cell": {"a": 5.819, "b": 6.667, "c": 5.702}, "sites": [["V", "8e", 0.2139, 0, 0], ["Ru", "4c", 0, 0.2804, 0.25], ["Ir", "4c", 0, 0.7192, 0.25]]}}, "values": {"formation_energy_eV_per_atom": -0.474, "energy_above_hull_meV_per_atom": 0, "cohesive_energy_eV_per_atom": 6.17, "band_gap_eV": 0.0, "states_at_fermi_level_per_eV_per_atom": 0.46, "unenhanced_sommerfeld_coefficient_mJ_per_K2_per_mol_of_atoms": 1.08, "density_g_per_cm3": 12.1, "volume_Å3_per_atom": 13.56, "magnetic_order": "antiferromagnetic", "kind_of_order_is_decided_in_this_method": true, "net_moment_μB_per_formula_unit": 0.0, "formation_energy_with_spin_orbit_eV_per_atom": -0.475, "band_gap_with_spin_orbit_eV": 0.0, "states_at_fermi_level_with_spin_orbit_per_eV_per_atom": 0.47, "dimensions_of_bonding": 3, "is_polar": false, "nearest_neighbours_Å": {"V–V": 2.48, "V–Ir": 2.61, "V–Ru": 2.62}, "neighbours": {"V": "6 V (1 at 2.48, 2 at 2.84 and 3 at 3.31 to 3.33 Å), 4 Ir (2 at 2.61 and 2 at 2.65 Å) and 4 Ru (2 at 2.62 and 2 at 2.64 Å)", "Ru": "8 V (4 at 2.62 and 4 at 2.64 Å) and 5 Ir (2 at 2.84, 1 at 2.89 and 2 at 2.92 Å)", "Ir": "8 V (4 at 2.61 and 4 at 2.65 Å) and 5 Ru (2 at 2.84, 1 at 2.89 and 2 at 2.92 Å)"}, "lowest_mixture_of_other_formulas": [{"formula": "VIr", "space_group": "Cmmm", "share_of_atoms": 0.4, "formation_energy_eV_per_atom": -0.605, "structure_is_from": "the Materials Project"}, {"formula": "V3Ru5", "space_group": "Pbam", "share_of_atoms": 0.4, "formation_energy_eV_per_atom": -0.29, "structure_is_by_analogy": true}, {"formula": "V3Ir", "space_group": "Pm-3n", "share_of_atoms": 0.2, "formation_energy_eV_per_atom": -0.563, "structure_is_from": "the Materials Project"}], "energy_above_that_mixture_meV_per_atom": -3}, "notes_on_the_results": {"notes": ["Another structure of this formula, one from OQMD in space group Amm2, lies 21 meV per atom above the crystal."]}, "run_times": {"relaxation_and_ground_state": ["The learned potential PET-OMat, first guess at the structure, which DFT may not use (8 atoms): 8 s on 4 vCPUs (AMD EPYC).", "r²SCAN single point, 6 runs (8 atoms): from 13 s (96 k-points, spin-polarised) to 41 s (480 k-points, spin-polarised, light settings) on 4 vCPUs (Intel Xeon), summing to 2.9 min.", "r²SCAN single point, 11 runs (spin-polarised): from 8 s (8 atoms, 864 k-points) to 26 s (16 atoms, 245 k-points, light settings) on 16 vCPUs, summing to 2.8 min.", "r²SCAN relaxation, 5 runs: from 8 s (8 atoms, 392 k-points, 7 steps) to 32 s (8 atoms, 864 k-points, spin-polarised, 4 steps) on 16 vCPUs, summing to 90 s.", "r²SCAN single point, 2 runs (8 atoms, 392 k-points, spin-polarised, light settings): 7.3 to 8.7 min each on 4 vCPUs (Intel Xeon).", "r²SCAN single point, 6 runs (16 atoms, spin-polarised, light settings): from 21 s (240 k-points) to 2.7 min (245 k-points) on 16 vCPUs, summing to 8.7 min.", "r²SCAN relaxation, 2 runs (16 atoms, 200 k-points, spin-polarised, 7 steps): 9.2 to 11 min each on 16 vCPUs (Intel Xeon).", "r²SCAN single point with band energies (16 atoms, 432 k-points, bands at 184 k-points, spin-polarised): 33 s on 16 vCPUs (AMD EPYC).", "r²SCAN single point with density of states (16 atoms, 5×5×5 k-mesh, 10×10×10 k-mesh for the density of states, spin-polarised): 26 s on 16 vCPUs (Intel Xeon).", "r²SCAN+SOC single point with density of states (16 atoms, 5×5×5 k-mesh, 10×10×10 k-mesh for the density of states): 3.0 min on 16 vCPUs (Intel Xeon).", "Together these used 11 vCPU-hours."]}}